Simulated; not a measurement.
{"formula": "Se", "space_group": "P3_221", "property": "the electronic and static permittivities, Born charges and optical vibrations at Γ", "method": {"name": "the dielectric response, starting from the crystal as relaxed in PBEsol", "program": "our DFT code", "run_in": "PBEsol", "as_run": ["Our DFT code calculated the response to a field and the vibrations at Γ by perturbation theory in PBEsol, for the relaxed crystal. The k-mesh may be coarse for the vibrations. It wasn't refined further, since a small error in their forces would change the static permittivity by under 4%."], "by_quantity": ["birefringence: PBEsol, of the electrons alone, at long wavelengths; in size", "refractive index: PBEsol, of the electrons alone, at long wavelengths"], "in_general": "Perturbation theory gives the electronic permittivity and, except in most magnets, the Born charges. Where it can't take the ground state's functional, another stands in. Harmonic vibrations give the ions' part. Against measurements, r²SCAN's electronic permittivity was typically 5% off (HSE06's 2%), at worst 31% high or 66% low, and the top frequency 3%. Across 120 crystals, r²SCAN's static permittivity was typically 4% off below 20, and 21% above. Our DFT code gives the electrons' response and force constants. A repeat uses VASP. Our own scripts take slopes where runs give only forces or Berry phases, impose symmetry and sum rules, find the modes, and apply Gonze and Lee's formulas.", "caveats": ["In our tests r²SCAN's ε∞ was 7% above measurement in GaAs, but 29% in Cu₂O, whose band edge has d states."]}, "caution": "Some of these results are doubtful; see the notes after them.", "structure": {"cell": {"a": 4.04, "c": 5.12}, "sites": [["Se", "3a", 0.2486, 0, "2/3"]], "relaxed_in": "PBEsol", "starting_structure": "a measured one from the Crystallography Open Database"}, "values": {"electronic_permittivity": 23.44, "static_permittivity": 28.0, "refractive_index": 4.842, "birefringence": 1.013, "lowest_optical_vibration_at_Γ_in_cm⁻¹": 127, "highest_vibration_at_Γ_without_the_longitudinal_shift_in_cm⁻¹": 201, "highest_vibration_at_Γ_with_the_longitudinal_shift_in_cm⁻¹": 202}, "notes_on_the_results": {"notes": ["Our DFT code calculated the response to a field and the vibrations at Γ by perturbation theory in PBEsol, for the relaxed crystal. The k-mesh may be coarse for the vibrations. It wasn't refined further, since a small error in their forces would change the static permittivity by under 4%.", "Electronic permittivity ε∞, with the ions held: 20.08 in the plane of a and b and 30.18 along c, with a mean of 23.44. Well below the gap and above the vibrations, the mean gives a refractive index of 4.842, and the birefringence is 1.013, with the higher index for a field along c. In PBEsol, whose gaps are usually too narrow, the least direct gap is only 0.45 eV, so the index and the figures that follow from it may be too large. In our tests r²SCAN's ε∞ was 7% above measurement in GaAs, but 29% in Cu₂O, whose band edge has d states.", "Born charges in e, as means over directions: Se 0.00 (principal values −2.44, +0.76 and +1.68).", "Static permittivity, with the ions free and the cell held: 24.7 in the plane of a and b and 34.5 along c, with a mean of 28.0. Of the 4.54 that the ions add to the mean, 3.09 comes from the vibration at 137 cm⁻¹ (kinetic energy 100% Se) and 1.43 from that at 127 cm⁻¹ (100% Se). The polar vibrations' mean frequency, weighted by what each adds and taken over inverse squares, is 134 cm⁻¹.", "Optical vibrations at Γ, without the longitudinal shift, in cm⁻¹: 127*, 137* (×2), 187, 201* (×2). Those marked * are infrared-active. With the field that a long polar wave brings, the highest frequency in any direction is 202 cm⁻¹."], "on_the_method": {"caveats": ["In PBEsol, whose gaps are usually too narrow, the least direct gap is only 0.45 eV, so the index and the figures that follow from it may be too large."]}}, "run_times": {"this_calculation": ["Our DFT code, PBEsol DFPT Γ-point phonons, permittivity and Born charges with their ground state (3 atoms, 486 k-points, 3,240-point non-uniform k-mesh for the field's response in a reduced basis): 3.1 min on 4 vCPUs (Intel Xeon)."]}}